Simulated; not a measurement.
{"material": "Zr₅Pb₃ on α-Ga₂O₃(0001)", "family": "contacts to zinc oxide and gallium oxide", "design": {"semiconductor": "alpha-Ga2O3", "face": "(0001)", "contact": "Zr5Pb3"}, "name": "Zr₅Pb₃ on α-Ga₂O₃(0001)", "semiconductor": "alpha-Ga2O3", "semiconductor_face": "(0001)", "contact": "Zr5Pb3", "contact_structure": "relaxed from COD 1522609", "contact_space_group": "P6_3/mcm", "spin": "none, so any magnetic order is left out", "terminating_element": null, "segregated_element": null, "method": "Periodic cells of alternating semiconductor and contact, each with two interfaces and its own orientation of the contact, which takes the strain. The learned potential PET-MAD chose each cell's endings and arrangement. Our DFT code then relaxed all but the semiconductor's middle in r²SCAN (PAW, 480 eV). A barrier joins r²SCAN's Fermi level to the bulk's HSE06 band edges through the electrostatic potential in that middle, with spin–orbit coupling in the valence edge. It and the interface energy are means of the cell's two interfaces. The interface energy is against the bulk semiconductor and the strained contact, whose strain energy is the learned potential's, at the chemical potentials given, which are in the middle of any range that is left free, and against the pure element for any added atoms. That with no reservoir has each cell at the potentials that favour it least, of those that the two crystals allow. A relaxation has settled once its forces are under 0.12 eV/Å and the next step promises under 0.03 eV, or once they are under 0.35 eV/Å and two steps have gained under 0.03 eV.", "check_against_measurements": {"summary": "This method failed its comparison with measurements on such contacts. Against published electron barriers of 28 contacts on ZnO and β-Ga₂O₃, it was 0.57 eV off (root mean square), and 0.28 eV too low on average. The difference between two contacts was 0.75 eV off, which is worse than the 0.25 eV of predicting none, as it makes barriers vary with the metal far more than measured ones do. Compounds and interface energies are unchecked. That comparison came before the search was made to favour stoichiometric faces, and a rerun of most of its cases was still worse than predicting none. The calculated gaps of ZnO and β-Ga₂O₃ are only 2.50 and 4.19 eV, against a measured 3.35 (as quoted in Allen's thesis, University of Canterbury, 2008) and 4.88 (as quoted by Mock et al., Physical Review B 96, 245205, 2017), so hole barriers are probably too low. So these values are this method's, and aren't known to be a real contact's.", "properties": {}}, "notes": ["every interface is clean and at 0 K; the search lets the outer 3 to 4 Å of each crystal mix, which for a reactive metal can take up most or all of the contact, as that may be only 11 Å thick", "the search is short and can miss the lowest arrangement, and the barriers have no image lowering or band bending", "the k-mesh is shifted to leave out the zone's centre, so states at a band's very edge aren't sampled; a negative barrier means that the Fermi level lies in the band, and its size is rough", "VASP supplied the band edges' small steps from the k-mesh to the true extrema, and the spin–orbit shift", "in choosing the cells, any more or less O than a stoichiometric face has was priced at whichever end of the semiconductor's range of chemical potentials favours it least"], "caution": "Some of these results are doubtful; see the notes after them.", "electron_barrier_eV": -0.32, "hole_barrier_eV": 4.94, "hse06_band_gap_eV": 4.62, "interface_energy_J_per_m2": -3.47, "interface_energy_with_no_reservoir_J_per_m2": -0.75, "values_are": "means over the cells", "cells_without_a_result": 0, "barrier_standard_error_eV": 0.4, "barrier_standard_error_is": "from the difference between a cell's two interfaces", "chemical_potentials_against_the_elements_eV": {"Ga": -2.59, "O": -1.72, "Zr": -0.31, "Pb": -0.51}, "cells": [{"contact_face": "(0001)", "contact_strains_percent": [0.1, 0.1], "area_angstrom2": 64.5, "formula": "Ga52O90Pb15Zr29", "electron_barrier_eV": -0.32, "hole_barrier_eV": 4.94, "interface_energy_J_per_m2": -3.47, "rough_electron_barriers_at_the_semiconductors_upper_and_lower_faces_from_the_field_in_its_middle_eV": [-0.72, 0.08], "depth_of_the_deepest_atom_whose_bonding_differs_from_the_bulks_angstrom": 3.7, "k_mesh": [4, 4, 1], "largest_force_eV_per_angstrom": 0.098, "relaxation_settled": true, "thickest_mixed_layer_angstrom": 1.5, "contact_atoms": 44, "contact_atoms_over_3.6_angstrom_from_the_semiconductors": 23, "structure_from_the_learned_potential": {"lattice_angstrom": [[0.0, 8.633, 0.0], [-7.476, -4.317, 0.0], [3.068, -1.636, 38.15]], "species": ["Zr", "Zr", "Pb", "Pb", "Pb", "Zr", "O", "O", "Zr", "Zr", "O", "Zr", "Zr", "Zr", "O", "O", "O", "O", "O", "O", "Ga", "Ga", "Ga", "Ga", "Ga", "O", "O", "O", "O", "O", "O", "O", "O", "O", "Ga", "Ga", "Ga", "Ga", "Ga", "Ga", "O", "O", "O", "O", "O", "O", "O", "O", "O", "Ga", "Ga", "Ga", "Ga", "Ga", "Ga", "O", "O", "O", "O", "O", "O", "O", "O", "O", "Ga", "Ga", "Ga", "Ga", "Ga", "Ga", "O", "O", "O", "O", "O", "O", "O", "O", "O", "Ga", "Ga", "Ga", "Ga", "Ga", "Ga", "O", "O", "O", "O", "O", "O", "O", "O", "O", "Ga", "Ga", "Ga", "Ga", "Ga", "Ga", "O", "O", "O", "O", "O", "O", "O", "O", "O", "Ga", "Ga", "Ga", "Ga", "Ga", "Ga", "O", "O", "O", "O", "O", "O", "O", "O", "O", "Ga", "Ga", "Ga", "Ga", "Ga", "Ga", "O", "O", "O", "O", "O", "O", "O", "O", "O", "Ga", "Ga", "Ga", "Ga", "Ga", "Zr", "O", "O", "O", "O", "O", "O", "O", "O", "O", "Zr", "Zr", "Zr", "Zr", "Zr", "Pb", "Pb", "Pb", "Zr", "Zr", "Pb", "Pb", "Pb", "Zr", "Zr", "Zr", "Zr", "Zr", "Pb", "Pb", "Pb", "Zr", "Zr", "Zr", "Zr", "Zr", "Pb", "Pb", "Pb", "Zr", "Zr", "Zr"], "cartesian_positions_angstrom": [[-5.115, 0.412, -15.457], [-0.379, 0.367, -15.481], [-2.88, 4.644, -15.215], [-5.601, -2.311, -14.462], [-2.671, 1.757, -14.143], [-0.369, 6.11, -14.212], [-5.831, 1.647, -13.803], [-7.364, 3.708, -13.472], [-3.238, -1.063, -12.94], [-5.199, 3.572, -12.897], [-1.968, 6.11, -12.908], [-1.835, 4.143, -12.261], [-0.586, 0.886, -12.142], [-5.963, 0.244, -12.2], [-4.622, -1.252, -11.474], [-6.198, 4.856, -11.505], [-3.737, 4.462, -11.607], [-1.991, -0.349, -11.377], [-5.129, 2.088, -11.386], [-0.248, 2.914, -11.388], [-4.832, 5.697, -10.44], [-0.112, 5.75, -10.343], [-2.434, -1.075, -9.671], [-4.824, 2.69, -9.61], [-0.069, 2.808, -9.468], [-3.29, 5.903, -9.282], [-0.699, 7.111, -9.117], [-0.885, 1.238, -9.125], [-5.739, -1.636, -9.038], [-3.1, 2.873, -9.072], [-5.568, 4.371, -9.02], [-3.424, 0.251, -8.988], [-0.772, 4.435, -8.959], [-6.009, 1.377, -8.96], [-2.528, 4.406, -8.15], [-7.381, 4.284, -8.14], [-5.006, -0.044, -8.071], [-2.488, 1.46, -7.742], [-5.019, -2.887, -7.504], [-7.446, 1.413, -7.475], [-1.516, -0.013, -6.835], [-1.738, 5.67, -6.809], [-1.711, 2.993, -6.811], [-6.687, 3.002, -6.785], [-4.219, -1.345, -6.778], [-3.983, 4.348, -6.776], [-6.734, -3.013, -6.771], [-4.228, 1.336, -6.77], [-6.504, -0.055, -6.749], [-0.044, 2.853, -5.872], [-2.484, -1.401, -5.906], [-4.946, 2.867, -5.885], [-4.985, 0.002, -5.27], [-7.481, -4.323, -5.303], [-2.491, 4.326, -5.3], [-3.242, -0.123, -4.521], [-0.764, 1.558, -4.515], [-3.462, 2.88, -4.516], [-5.73, 4.192, -4.536], [-3.25, 5.894, -4.523], [-5.967, -1.451, -4.516], [-0.758, 4.199, -4.526], [-5.752, 1.569, -4.516], [-0.97, 7.185, -4.532], [-2.492, 1.439, -3.657], [-4.984, -2.878, -3.657], [0.0, 5.755, -3.657], [0.0, 2.878, -3.064], [-2.492, -1.439, -3.064], [-4.984, 2.878, -3.064], [-6.72, 0.128, -2.24], [-1.736, 2.75, -2.24], [-6.498, -2.878, -2.24], [-1.736, 0.128, -2.24], [-4.228, -1.567, -2.24], [-1.513, 5.755, -2.24], [-4.228, 4.445, -2.24], [-6.72, 2.75, -2.24], [-4.005, 1.439, -2.24], [-4.984, 0.0, -1.417], [-7.476, -4.316, -1.417], [-2.492, 4.316, -1.417], [-2.492, 1.439, -0.823], [-4.984, 5.755, -0.823], [-7.476, 1.439, -0.823], [-0.757, 1.311, 0.0], [-5.741, -1.311, 0.0], [-0.979, 4.316, 0.0], [-3.249, 5.627, 0.0], [-0.757, 7.322, 0.0], [-3.471, 0.0, 0.0], [-5.741, 1.311, 0.0], [-3.249, 3.006, 0.0], [-5.963, 4.316, 0.0], [0.0, 2.878, 0.823], [-2.492, -1.439, 0.823], [-4.984, 2.878, 0.823], [-4.984, 0.0, 1.417], [-7.476, -4.316, 1.417], [-2.492, 4.316, 1.417], [-4.228, 1.567, 2.24], [-6.72, -0.128, 2.24], [-4.005, -1.439, 2.24], [-6.72, -2.75, 2.24], [-1.736, -0.128, 2.24], [-6.498, 2.878, 2.24], [-1.736, 5.884, 2.24], [-4.228, 4.188, 2.24], [-1.513, 2.878, 2.24], [-2.492, 1.439, 3.064], [-4.984, -2.878, 3.064], [0.0, 5.755, 3.064], [0.0, 2.878, 3.657], [-2.492, -1.439, 3.657], [-4.984, 2.878, 3.657], [-5.754, -1.558, 4.536], [-3.222, 0.136, 4.531], [-5.95, 1.466, 4.587], [-0.776, 7.047, 4.508], [-5.728, 4.442, 4.549], [-0.96, 1.454, 4.553], [-3.244, 2.772, 4.57], [-0.748, 4.429, 4.548], [-3.476, 5.758, 4.54], [-4.956, -0.013, 5.328], [-7.485, -4.339, 5.201], [-2.481, 4.346, 5.351], [-2.456, 1.489, 5.9], [-4.975, -2.848, 5.897], [-0.053, 5.733, 5.898], [-1.755, 5.635, 6.766], [-6.85, 3.099, 6.726], [-4.25, -1.325, 6.775], [-4.177, 1.303, 6.779], [-4.052, 4.278, 6.823], [-1.559, 0.06, 6.818], [-6.486, 0.092, 6.857], [-6.643, -2.902, 6.86], [-1.698, 2.999, 6.885], [-5.122, 2.816, 7.265], [-2.538, -1.394, 7.535], [-7.388, -1.331, 7.731], [-0.039, 0.236, 8.018], [-5.049, 0.206, 8.257], [-2.591, 4.154, 8.506], [-5.697, 1.93, 8.912], [-3.427, -0.303, 9.081], [-2.469, 6.088, 9.144], [-0.527, 1.73, 9.156], [-5.824, -1.25, 9.22], [-0.611, 4.314, 9.237], [-0.755, 7.866, 9.332], [-4.552, 4.661, 9.408], [-3.073, 2.432, 9.517], [-4.102, -2.059, 10.351], [-2.084, 0.696, 10.328], [-0.717, 6.181, 10.44], [-4.798, 2.992, 10.486], [-7.28, -1.286, 10.795], [-7.065, 4.566, 12.162], [-5.021, 0.319, 12.16], [-2.329, 4.313, 12.209], [-2.33, -1.196, 13.2], [-4.764, 3.062, 13.556], [-4.293, 5.727, 14.986], [-2.722, 1.325, 15.016], [-7.34, 2.169, 14.937], [-1.581, 4.073, 15.206], [-7.242, -3.302, 15.202], [-5.512, -0.193, 15.213], [-4.79, 3.06, 16.478], [-2.289, -1.248, 16.464], [-2.797, 4.81, 17.978], [-7.282, 3.931, 17.992], [-4.293, 0.459, 18.014], [-1.616, 2.026, 18.061], [-7.282, 0.824, 17.999], [-5.513, -2.279, 18.022], [-2.283, 7.382, 19.538], [-4.754, 3.07, 19.523], [-4.318, 5.697, 21.066], [-2.782, 1.334, 21.122], [-7.234, 2.101, 20.99], [-1.654, 4.096, 20.732], [-7.291, -3.475, 20.791], [-5.429, -0.214, 20.845]]}, "structure_relaxed_in_r2scan": {"lattice_angstrom": [[0.0, 8.633, 0.0], [-7.476, -4.317, 0.0], [3.117, -1.661, 38.08]], "species": ["Zr", "Zr", "Pb", "Pb", "Pb", "Zr", "O", "O", "Zr", "Zr", "O", "Zr", "Zr", "Zr", "O", "O", "O", "O", "O", "O", "Ga", "Ga", "Ga", "Ga", "Ga", "O", "O", "O", "O", "O", "O", "O", "O", "O", "Ga", "Ga", "Ga", "Ga", "Ga", "Ga", "O", "O", "O", "O", "O", "O", "O", "O", "O", "Ga", "Ga", "Ga", "Ga", "Ga", "Ga", "O", "O", "O", "O", "O", "O", "O", "O", "O", "Ga", "Ga", "Ga", "Ga", "Ga", "Ga", "O", "O", "O", "O", "O", "O", "O", "O", "O", "Ga", "Ga", "Ga", "Ga", "Ga", "Ga", "O", "O", "O", "O", "O", "O", "O", "O", "O", "Ga", "Ga", "Ga", "Ga", "Ga", "Ga", "O", "O", "O", "O", "O", "O", "O", "O", "O", "Ga", "Ga", "Ga", "Ga", "Ga", "Ga", "O", "O", "O", "O", "O", "O", "O", "O", "O", "Ga", "Ga", "Ga", "Ga", "Ga", "Ga", "O", "O", "O", "O", "O", "O", "O", "O", "O", "Ga", "Ga", "Ga", "Ga", "Ga", "Zr", "O", "O", "O", "O", "O", "O", "O", "O", "O", "Zr", "Zr", "Zr", "Zr", "Zr", "Pb", "Pb", "Pb", "Zr", "Zr", "Pb", "Pb", "Pb", "Zr", "Zr", "Zr", "Zr", "Zr", "Pb", "Pb", "Pb", "Zr", "Zr", "Zr", "Zr", "Zr", "Pb", "Pb", "Pb", "Zr", "Zr", "Zr"], "cartesian_positions_angstrom": [[-5.162, 0.463, -15.496], [-0.438, 0.371, -15.505], [-2.894, 4.703, -15.189], [-5.716, -2.216, -14.417], [-2.698, 1.743, -14.171], [-0.337, 6.094, -14.235], [-5.814, 1.615, -13.777], [-7.229, 3.698, -13.541], [-3.187, -1.1, -13.007], [-5.163, 3.56, -12.93], [-1.853, 6.089, -12.853], [-1.794, 4.088, -12.339], [-0.568, 0.885, -12.283], [-5.905, 0.202, -12.246], [-4.532, -1.276, -11.423], [-6.193, 4.832, -11.503], [-3.702, 4.402, -11.559], [-1.971, -0.341, -11.402], [-5.198, 2.109, -11.368], [-0.257, 2.881, -11.393], [-4.794, 5.663, -10.529], [-0.108, 5.76, -10.33], [-2.461, -1.089, -9.748], [-4.846, 2.722, -9.648], [-0.079, 2.806, -9.517], [-3.355, 5.9, -9.197], [-0.737, 7.111, -9.055], [-0.908, 1.296, -8.983], [-5.769, -1.61, -8.998], [-3.162, 2.857, -8.98], [-5.601, 4.375, -8.988], [-3.39, 0.206, -8.916], [-0.78, 4.424, -8.916], [-6.005, 1.397, -8.918], [-2.538, 4.409, -8.153], [-7.387, 4.283, -8.131], [-5.015, -0.044, -8.081], [-2.482, 1.458, -7.727], [-5.012, -2.874, -7.576], [-7.458, 1.418, -7.492], [-1.511, -0.004, -6.75], [-1.74, 5.66, -6.764], [-1.731, 2.998, -6.736], [-6.7, 2.999, -6.738], [-4.242, -1.343, -6.733], [-3.993, 4.367, -6.744], [-6.705, -3.02, -6.724], [-4.226, 1.322, -6.715], [-6.508, -0.032, -6.704], [-0.03, 2.848, -5.884], [-2.498, -1.406, -5.91], [-4.948, 2.88, -5.899], [-4.986, 0.011, -5.287], [-7.487, -4.323, -5.312], [-2.485, 4.318, -5.316], [-3.25, -0.13, -4.482], [-0.754, 1.561, -4.478], [-3.469, 2.888, -4.482], [-5.738, 4.186, -4.498], [-3.244, 5.887, -4.49], [-5.966, -1.439, -4.478], [-0.759, 4.193, -4.488], [-5.746, 1.571, -4.478], [-0.977, 7.19, -4.49], [-2.492, 1.439, -3.657], [-4.984, -2.878, -3.657], [0.0, 5.755, -3.657], [0.0, 2.878, -3.064], [-2.492, -1.439, -3.064], [-4.984, 2.878, -3.064], [-6.72, 0.128, -2.24], [-1.736, 2.75, -2.24], [-6.498, -2.878, -2.24], [-1.736, 0.128, -2.24], [-4.228, -1.567, -2.24], [-1.513, 5.755, -2.24], [-4.228, 4.445, -2.24], [-6.72, 2.75, -2.24], [-4.005, 1.439, -2.24], [-4.984, 0.0, -1.417], [-7.476, -4.316, -1.417], [-2.492, 4.316, -1.417], [-2.492, 1.439, -0.823], [-4.984, 5.755, -0.823], [-7.476, 1.439, -0.823], [-0.757, 1.311, 0.0], [-5.741, -1.311, 0.0], [-0.979, 4.316, 0.0], [-3.249, 5.627, 0.0], [-0.757, 7.322, 0.0], [-3.471, 0.0, 0.0], [-5.741, 1.311, 0.0], [-3.249, 3.006, 0.0], [-5.963, 4.316, 0.0], [0.0, 2.878, 0.823], [-2.492, -1.439, 0.823], [-4.984, 2.878, 0.823], [-4.984, 0.0, 1.417], [-7.476, -4.316, 1.417], [-2.492, 4.316, 1.417], [-4.228, 1.567, 2.24], [-6.72, -0.128, 2.24], [-4.005, -1.439, 2.24], [-6.72, -2.75, 2.24], [-1.736, -0.128, 2.24], [-6.498, 2.878, 2.24], [-1.736, 5.884, 2.24], [-4.228, 4.188, 2.24], [-1.513, 2.878, 2.24], [-2.492, 1.439, 3.064], [-4.984, -2.878, 3.064], [0.0, 5.755, 3.064], [0.0, 2.878, 3.657], [-2.492, -1.439, 3.657], [-4.984, 2.878, 3.657], [-5.746, -1.556, 4.497], [-3.233, 0.141, 4.49], [-5.956, 1.449, 4.53], [-0.765, 7.063, 4.467], [-5.737, 4.451, 4.505], [-0.971, 1.453, 4.503], [-3.238, 2.775, 4.529], [-0.75, 4.436, 4.512], [-3.473, 5.744, 4.496], [-4.958, -0.014, 5.343], [-7.491, -4.322, 5.226], [-2.472, 4.346, 5.374], [-2.467, 1.493, 5.902], [-4.966, -2.847, 5.9], [-0.046, 5.741, 5.899], [-1.747, 5.659, 6.736], [-6.825, 3.091, 6.687], [-4.213, -1.325, 6.721], [-4.198, 1.322, 6.744], [-4.04, 4.281, 6.789], [-1.54, 0.067, 6.765], [-6.478, 0.078, 6.812], [-6.669, -2.902, 6.792], [-1.706, 3.008, 6.836], [-5.12, 2.841, 7.328], [-2.514, -1.381, 7.567], [-7.399, -1.327, 7.74], [-0.008, 0.233, 8.022], [-5.073, 0.231, 8.263], [-2.619, 4.123, 8.524], [-5.704, 1.925, 8.912], [-3.463, -0.322, 9.053], [-2.556, 6.05, 9.116], [-0.543, 1.71, 9.125], [-5.851, -1.267, 9.148], [-0.638, 4.29, 9.155], [-0.876, 7.816, 9.214], [-4.608, 4.6, 9.368], [-3.097, 2.391, 9.481], [-4.189, -2.124, 10.328], [-2.107, 0.669, 10.282], [-0.76, 6.17, 10.43], [-4.814, 2.96, 10.568], [-7.274, -1.242, 10.788], [-7.086, 4.58, 12.141], [-4.881, 0.219, 12.182], [-2.336, 4.358, 12.215], [-2.23, -1.239, 13.17], [-4.783, 3.014, 13.56], [-4.306, 5.716, 14.935], [-2.696, 1.332, 14.974], [-7.319, 2.133, 14.947], [-1.556, 4.059, 15.19], [-7.238, -3.304, 15.148], [-5.51, -0.219, 15.158], [-4.775, 3.058, 16.447], [-2.296, -1.261, 16.429], [-2.782, 4.789, 17.966], [-7.276, 3.945, 17.935], [-4.311, 0.449, 17.953], [-1.637, 2.0, 18.044], [-7.284, 0.845, 17.978], [-5.518, -2.278, 17.985], [-2.28, 7.382, 19.475], [-4.773, 3.067, 19.496], [-4.365, 5.727, 21.032], [-2.783, 1.347, 21.046], [-7.258, 2.073, 20.941], [-1.704, 4.109, 20.765], [-7.326, -3.516, 20.756], [-5.437, -0.199, 20.744]]}}], "notes_on_the_results": {"notes": ["in cell 1 one or more of the contact's atoms have at least four O neighbours, as in their oxide, which the mixed layer's thickness can miss; the barrier is that of this reacted interface", "in cell 1 the two interfaces together hold much more O than the semiconductor's formula gives, as the search could add and remove atoms; a real contact with less O to draw on could have another barrier", "at electron barriers under 0.27 eV the Fermi level is inside r²SCAN's own conduction band, whose electrons may hold the barrier up", "in its cell the two crystals have mixed, so the interface isn't abrupt: the barrier there is that of the mixed layer found, and not of the contact's own crystal and face, and the interface energy includes the heat of that reaction, as far as this thin cell and short search let it go", "the search could add or remove atoms at the chemical potentials given, as if from a reservoir, and the interface energy includes what that gained; had the two crystals been their only source, with pure elements left over, the same cells would give −0.75 J/m², or less if those elements reacted in turn"]}, "run_times": ["structure search with the learned potential PET-MAD (186 atoms): 844 s on 16 vCPUs (Intel Xeon).", "r²SCAN relaxation in our DFT code (186 atoms): 203 s on 16 vCPUs (AMD EPYC).", "r²SCAN single point in our DFT code (186 atoms): 842 s on 16 vCPUs (AMD EPYC)."]}